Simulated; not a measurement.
{"formula": "ScZrIrZn", "space_group": "F-43m", "property": "Bader charges", "method": {"name": "r²SCAN, with Bader's analysis of the density", "program": "our DFT code", "known_error": "In our tests on over 100 crystals, our DFT code's and VASP's mean charges of an element differed by 0.01 e in the median, and by about 0.3 e at most, in perchlorates, where our DFT code's match a calculation with all the electrons."}, "notes": ["A Bader charge is not an oxidation state: in a salt it's usually smaller, and in an alloy it also counts how the atoms share the space.", "Our own script averages the atoms' charges, and gives any maximum of the density on a bond between two like atoms of a non-metal or metalloid to those atoms.", "Electrons between the atoms, as in an electride, count as an atom's unless the density has a maximum there.", "The values leave out spin–orbit coupling."], "structure": {"cell": {"a": 6.575}, "sites": [["Sc", "4a", 0, 0, 0], ["Zr", "4b", 0.5, 0.5, 0.5], ["Ir", "4c", 0.25, 0.25, 0.25], ["Zn", "4d", 0.75, 0.75, 0.75]], "relaxed_in": "r²SCAN", "starting_structure": "a calculated one from the Alexandria database"}, "values": {"mean_charges_e": {"Sc": 1.6, "Zr": 1.54, "Ir": -2.5, "Zn": -0.64}, "mean_basin_volumes_Å3": {"Sc": 10.4, "Zr": 14.2, "Ir": 28.8, "Zn": 17.6}}, "ground_state": {"method": "r²SCAN", "program": "our DFT code", "energy_above_hull_meV_per_atom": 36, "magnetic_order": "none"}, "run_times": {"this_property": ["Our DFT code, r²SCAN single point with Bader charges (4 atoms, 14×14×14 k-mesh): 10 s on 4 vCPUs (AMD EPYC)."]}}